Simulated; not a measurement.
{"formula": "Eu2Mg3H10", "space_group": "C2/m", "property": "electronic permittivity and Born charges", "method": {"name": "HSE06 perturbation theory, with the ions held, on the structure from r²SCAN, in its magnetic order", "program": "dft", "known_error": "In our tests of HSE06 on 15 magnetic insulators, beside four in which it gave no value or didn't finish, the electronic permittivity was typically 6% from the measured one, and no crystal's mean error was much over 10%, except in two compounds of Eu, whose values were 20 and 51% too high."}, "notes": ["The indices and the reflectance, at normal incidence, hold well below the gap and above the vibrations, and the polarisability is by Clausius and Mossotti's relation. A single permittivity is a mean over directions, and the single index and the reflectance follow from the mean electronic permittivity. The principal indices are listed lowest first, and the birefringence is their spread.", "Tensors have x along a and y in the plane of a and b, and a Born tensor is that of the atom at its site's listed position, with a row for each direction of the field. An element's sites are numbered in the structure's order.", "The remaining notes are on the crystal's structure and ground state.", "The measured crystal that matches it was made under high pressure, and may be only metastable at normal pressure.", "r²SCAN can make the volume of a compound of divalent Eu 5% too small.", "r²SCAN puts europium's filled 4f states too high, so the real gap may be much wider than r²SCAN's.", "r²SCAN can choose the wrong magnetic order, or give one to a crystal that really has none."], "caution": "Some of these results are doubtful; see the notes after them.", "structure": {"cell": {"a": 17.378, "b": 5.62, "c": 7.246, "beta": 110.93}, "sites": [["Eu", "4i", 0.1165, 0, 0.722], ["Eu", "4i", 0.2231, 0, 0.3186], ["Mg", "4g", 0, 0.2415, 0], ["Mg", "4i", 0.3245, 0, 0.9755], ["Mg", "4i", 0.4248, 0, 0.5524], ["H", "4e", 0.25, 0.25, 0], ["H", "4h", 0, 0.2642, 0.5], ["H", "4i", 0.0118, 0, 0.1919], ["H", "4i", 0.2598, 0, 0.7019], ["H", "4i", 0.3638, 0, 0.2579], ["H", "4i", 0.4808, 0, 0.823], ["H", "8j", 0.1151, 0.2244, 0.0337], ["H", "8j", 0.1542, 0.2526, 0.4817]], "relaxed_in": "r²SCAN", "starting_structure": "a calculated one from the Materials Project"}, "values": {"electronic_permittivity": 4.62, "refractive_index": 2.15, "principal_refractive_indices": [2.129, 2.154, 2.163], "birefringence": 0.034, "reflectance_below_the_gap": 0.133, "electronic_polarisability_Å3_per_formula_unit": 21.6, "electronic_permittivity_tensor": [[4.61, 0, -0.05], [0, 4.68, 0], [-0.05, 0, 4.56]], "born_charges_e": [{"site": "Eu1", "mean": 2.34, "tensor": [[2.35, 0, -0.03], [0, 2.44, 0], [-0.09, 0, 2.24]]}, {"site": "Eu2", "mean": 2.28, "tensor": [[2.14, 0, -0.14], [0, 2.34, 0], [-0.13, 0, 2.37]]}, {"site": "Mg1", "mean": 1.81, "tensor": [[2.03, 0, -0.03], [0, 1.84, 0], [-0.03, 0, 1.58]]}, {"site": "Mg2", "mean": 1.72, "tensor": [[1.59, 0, -0.02], [0, 1.84, 0], [0.04, 0, 1.73]]}, {"site": "Mg3", "mean": 1.9, "tensor": [[1.97, 0, 0.13], [0, 1.8, 0], [0.16, 0, 1.92]]}, {"site": "H1", "mean": -1.1, "tensor": [[-1.03, -0.01, 0.02], [0.02, -1.17, -0.06], [-0.01, -0.01, -1.1]]}, {"site": "H2", "mean": -1.0, "tensor": [[-1.11, 0, -0.16], [0, -1.05, 0], [-0.18, 0, -0.86]]}, {"site": "H3", "mean": -0.98, "tensor": [[-1.11, 0, 0.08], [0, -0.92, 0], [0.08, 0, -0.91]]}, {"site": "H4", "mean": -1.05, "tensor": [[-0.88, 0, 0.07], [0, -1.14, 0], [0.11, 0, -1.13]]}, {"site": "H5", "mean": -1.04, "tensor": [[-0.88, 0, -0.01], [0, -1.13, 0], [-0.03, 0, -1.11]]}, {"site": "H6", "mean": -0.97, "tensor": [[-0.84, 0, -0.02], [0, -0.96, 0], [-0.02, 0, -1.1]]}, {"site": "H7", "mean": -0.98, "tensor": [[-1.09, 0, -0.01], [-0.02, -0.93, 0], [-0.04, 0, -0.91]]}, {"site": "H8", "mean": -0.99, "tensor": [[-1.03, 0.01, 0.07], [0.06, -1.01, -0.02], [0.08, -0.06, -0.91]]}]}, "ground_state": {"method": "r²SCAN", "program": "dft", "energy_above_hull_meV_per_atom": 14, "magnetic_order": "ferromagnetic"}, "notes_on_the_results": {"notes": ["Those differ slightly, which adds to the error of any difference between the runs, and can by itself fail a check.", "The field's k-mesh was a little too coarse. So HSE06's response is corrected by half of the change that PBEsol+U shows from that mesh to a converged one, since HSE06's electronic permittivity changed by about that share in our tests. Uncorrected, the mean electronic permittivity is 4.58.", "Where the gap without exact exchange is narrow or closed, as it is here, HSE06's electronic permittivity can be far off.", "The structure's stability wasn't tested in HSE06. In r²SCAN a vibration at Γ is imaginary, at 239i cm⁻¹."]}, "run_times": {"this_property": ["HSE06 single point (30 atoms, 24 k-points, spin-polarised): 39 s on 16 vCPUs (AMD EPYC).", "HSE06 DFPT permittivity and Born charges with their ground state (30 atoms, 24 k-points, spin-polarised): 46 min on 32 vCPUs (AMD EPYC).", "PBEsol+U single point (30 atoms, 36 k-points, spin-polarised): 16 s on 4 vCPUs (AMD EPYC).", "PBEsol+U single point (30 atoms, 135 k-points, spin-polarised): 13 s on 16 vCPUs (AMD EPYC).", "PBEsol+U single point with band energies, 3 runs (30 atoms, 135 k-points, spin-polarised): from 14 s (bands at 29 k-points) to 23 s (bands at 68 k-points) on 16 vCPUs (AMD EPYC), summing to 52 s.", "PBEsol+U DFPT permittivity and Born charges with their ground state (30 atoms, 24 k-points, spin-polarised): 69 s on 16 vCPUs (AMD EPYC).", "PBEsol+U DFPT permittivity and Born charges with their ground state (30 atoms, 48 k-points, further k-points of its own for the field's response, spin-polarised): 83 s on 16 vCPUs (AMD EPYC).", "Together these used 26 vCPU-hours."]}}